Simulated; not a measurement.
{"formula": "CuGaS2", "space_group": "I-42d", "property": "the electronic and static permittivities, Born charges and optical vibrations at Γ", "method": {"name": "the dielectric response, starting from the crystal as relaxed in PBE", "program": "our DFT code", "run_in": "PBE", "as_run": ["Our DFT code calculated the response to a field and the vibrations at Γ by perturbation theory in PBE, for the relaxed crystal. The k-mesh may be coarse for the vibrations. It wasn't refined further, since a small error in their forces would change the static permittivity by under 4%."], "by_quantity": ["birefringence: PBE, of the electrons alone, at long wavelengths; in size", "refractive index: PBE, of the electrons alone, at long wavelengths"], "in_general": "Perturbation theory gives the electronic permittivity and, except in most magnets, the Born charges. Where it can't take the ground state's functional, another stands in. Harmonic vibrations give the ions' part. Against measurements, r²SCAN's electronic permittivity was typically 5% off (HSE06's 2%), at worst 31% high or 66% low, and the top frequency 3%. Across 120 crystals, r²SCAN's static permittivity was typically 4% off below 20, and 21% above. Our DFT code gives the electrons' response and force constants. A repeat uses VASP. Our own scripts take slopes where runs give only forces or Berry phases, impose symmetry and sum rules, find the modes, and apply Gonze and Lee's formulas.", "caveats": ["In our tests r²SCAN's ε∞ was 7% above measurement in GaAs, but 29% in Cu₂O, whose band edge has d states."]}, "notes": ["Our DFT code calculated the response to a field and the vibrations at Γ by perturbation theory in PBE, for the relaxed crystal. The k-mesh may be coarse for the vibrations. It wasn't refined further, since a small error in their forces would change the static permittivity by under 4%."], "caution": "Some of these results are doubtful; see the notes after them.", "values": {"electronic_permittivity": 8.89, "static_permittivity": 11.5, "refractive_index": 2.982, "birefringence": 0.007, "lowest_optical_vibration_at_Γ_in_cm⁻¹": 80, "highest_vibration_at_Γ_without_the_longitudinal_shift_in_cm⁻¹": 339, "highest_vibration_at_Γ_with_the_longitudinal_shift_in_cm⁻¹": 365}, "structure": {"cell": {"a": 5.37, "c": 10.638}, "sites": [["Cu", "4a", 0, 0, 0], ["Ga", "4b", 0, 0, 0.5], ["S", "8d", 0.248, 0.25, 0.125]], "relaxed_in": "PBE", "starting_structure": "a measured one from the Crystallography Open Database"}, "notes_on_the_results": {"notes": ["Electronic permittivity ε∞, with the ions held: 8.88 in the plane of a and b and 8.92 along c, with a mean of 8.89. Well below the gap and above the vibrations, the mean gives a refractive index of 2.982, and the birefringence is 0.007, with the higher index for a field along c. In PBE, whose gaps are usually too narrow, the least direct gap is only 0.65 eV, so the index and the figures that follow from it may be too large. In our tests r²SCAN's ε∞ was 7% above measurement in GaAs, but 29% in Cu₂O, whose band edge has d states.", "Born charges in e, as means over directions: Cu +0.76, Ga +2.76, S −1.76 (principal values −2.74, −1.48 and −1.06).", "Static permittivity, with the ions free and the cell held: 11.3 in the plane of a and b and 12.1 along c, with a mean of 11.5. Of the 2.66 that the ions add to the mean, 0.82 comes from the vibration at 310 cm⁻¹ (kinetic energy 68% S and 31% Ga), 0.60 from that at 244 cm⁻¹ (73% S, 16% Cu and 10% Ga) and 0.53 from that at 256 cm⁻¹ (79% S and 15% Cu). The polar vibrations' mean frequency, weighted by what each adds and taken over inverse squares, is 283 cm⁻¹. That leaves out those under 244 cm⁻¹, which together add only 0.08.", "Optical vibrations at Γ, without the longitudinal shift, in cm⁻¹: 80* (×2), 96*, 103, 114* (×2), 161* (×2), 189, 244*, 256* (×2), 284, 291, 310* (×2), 325, 330* (×2), 334, 339*. Those marked * are infrared-active. The lowest one's kinetic energy is 76% Cu and 15% S, and the highest one's 84% S and 16% Ga. With the field that a long polar wave brings, the highest frequency in any direction is 365 cm⁻¹, and that vibration's kinetic energy is 78% S and 22% Ga."], "on_the_method": {"caveats": ["In PBE, whose gaps are usually too narrow, the least direct gap is only 0.65 eV, so the index and the figures that follow from it may be too large."]}}, "run_times": {"this_calculation": ["Our DFT code, PBE DFPT Γ-point phonons, permittivity and Born charges with their ground state (8 atoms, 245 k-points, 2,400-point non-uniform k-mesh for the field's response in a reduced basis): 4.7 min on 16 vCPUs (Intel Xeon)."]}}